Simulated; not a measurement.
{"formula": "La2ZnTi3O10", "space_group": "I-4m2", "property": "band gap under pressure", "method": {"name": "r²SCAN, from cells of slightly less and more volume with the shape and atoms relaxed, at 0 K", "program": "dft", "known_error": "In our tests of r²SCAN on nine mostly stiff crystals without moments, the gap's dE/d ln V was on average 1.0 eV from the measured one and its dE/dP 7 meV per GPa, though a soft crystal's error per GPa can be many times that."}, "notes": ["The remaining notes are on the crystal's structure and ground state.", "The gap in r²SCAN is typically 20 to 30% too narrow, by our tests."], "caution": "Some of these results are doubtful; see the notes after them.", "values": {"gap_slope_with_pressure_meV_per_GPa": null, "gap_slope_with_log_volume_eV": null, "least_direct_gap_slope_with_log_volume_eV": 1.29, "hydrostatic_bulk_modulus_GPa": 139}, "structure": {"cell": {"a": 3.822, "c": 26.933}, "sites": [["La", "4e", 0, 0, 0.4196], ["Zn", "2c", 0, 0.5, 0.25], ["Ti", "2a", 0, 0, 0], ["Ti", "4e", 0, 0, 0.1574], ["O", "4e", 0, 0, 0.0719], ["O", "4e", 0, 0, 0.2236], ["O", "4f", 0, 0.5, 0.0008], ["O", "4f", 0, 0.5, 0.1435], ["O", "4f", 0, 0.5, 0.6401]], "relaxed_in": "r²SCAN", "starting_structure": "a calculated one from the Materials Project"}, "ground_state": {"method": "r²SCAN", "program": "dft", "energy_above_hull_meV_per_atom": 45, "band_gap_eV": 2.59, "magnetic_order": "none"}, "notes_on_the_results": {"notes": ["With 2% less and more volume (steps of 0.02 in ln V), and the shape and atoms relaxed, the pressure changes by +2.86 and −2.72 GPa, which is a bulk modulus of 139 GPa. Each 1% of volume changes a by 0.12% and c by 0.75%.", "The r²SCAN gap changes by −49 meV when squeezed and by −41 meV when stretched. Those make no single slope, as the bottom of the conduction bands moves to another k-point when squeezed. The squeezed side alone gives a dE/d ln V of 2.43 eV and the stretched side −2.04, and neither counts as a result.", "The least direct gap changes by −26 meV when squeezed and by +25 meV when stretched, so its dE/d ln V is 1.29 eV and its dE/dP is −9.3 meV per GPa."]}, "run_times": {"this_property": ["r²SCAN relaxation in a fixed cell, 5 runs (16 atoms, 200 k-points): from 8 s (1 step) to 15 s (5 steps) on 16 vCPUs (AMD EPYC), summing to 64 s.", "r²SCAN single point with band energies, 3 runs (16 atoms, 49 k-points, bands at 29 k-points): 27 to 34 s each on 4 vCPUs (Intel Xeon), summing to 95 s.", "Together these used 23 vCPU-minutes."]}}